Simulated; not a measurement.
{"formula": "NaTb(SO4)2·H2O", "space_group": "P3_121", "property": "effective masses", "method": {"name": "r²SCAN without spin–orbit coupling or phonons, as the bare bands' conductivity masses, averaged over each edge's carriers at 300 K", "program": "Our DFT code and BoltzTraP2 26.3.1"}, "notes": ["A carrier's mass is the harmonic mean over directions.", "The distance to the next band is the least at one k-point, among the states within 0.1 eV of the edge.", "Real 4f levels, which are left out, can lie within the gap, and then take the place of a band edge.", "Values are capped at 50 mₑ. A heavier mass is only rough, and the interpolation's noise can make it far too light.", "The remaining notes are on the crystal's structure and ground state.", "Tb is calculated as trivalent, with its 4f electrons held in the core, so their moment and levels are left out. Its PAW file is pslibrary's, regenerated with an added f projector that was set by agreement with VASP.", "Tb's filled 4f level can really lie above the anions' bands, and narrow the gap greatly.", "The gap in r²SCAN is usually too narrow, unless a real 4f level lies inside it."], "caution": "Some of these results are doubtful; see the notes after them.", "structure": {"cell": {"a": 6.848, "c": 12.687}, "sites": [["Na", "3a", 0.4733, 0, "1/3"], ["Tb", "3b", 0.4369, 0, "5/6"], ["H", "6c", 0.0425, 0.9506, 0.5432], ["S", "6c", 0.014, 0.4567, 0.4074], ["O", "3b", 0.0878, 0, "5/6"], ["O", "6c", 0.126, 0.3846, 0.9947], ["O", "6c", 0.1274, 0.6209, 0.8503], ["O", "6c", 0.1332, 0.6485, 0.3339], ["O", "6c", 0.1725, 0.414, 0.4682]], "relaxed_in": "r²SCAN", "starting_structure": "a calculated one from the Materials Project"}, "values": {"electron_mass_mₑ": 0.56, "electron_masses_by_direction_mₑ": {"in the ab plane": 0.58, "along c": 0.54}, "electron_density_of_states_mass_mₑ": 0.56, "effective_density_of_conduction_states_at_300_K_per_cm3": 1e+19, "conduction_bottom_at": "Γ", "distance_to_the_next_conduction_band_eV": 0.46, "hole_mass_mₑ": 9.9, "hole_masses_by_direction_mₑ": {"in the ab plane": 6.8, "along c": "over 50"}, "hole_density_of_states_mass_mₑ": 18, "effective_density_of_valence_states_at_300_K_per_cm3": 2e+21, "valence_top_at": "Γ", "distance_to_the_next_valence_band_eV": 0.0}, "ground_state": {"method": "r²SCAN", "program": "our DFT code", "energy_above_hull_meV_per_atom": 0, "magnetic_order_without_4f_moments": "none"}, "notes_on_the_results": {"notes": ["Holes, whose edge lies at Γ: 6.83 mₑ in the ab plane and 91 along c, with a harmonic mean of 9.87. Their density-of-states mass, with all bands and valleys, is 18.3 mₑ. At the edge's own wavevector, the next band lies 0.04 eV lower. Among the states within 0.1 eV of the edge, that vertical distance falls to zero."], "on_the_method": {"known_error": "We have no test on bands as narrow as its holes', whose masses depend strongly on the functional, and whose real carriers often hop as small polarons."}}, "run_times": {"this_property": ["Our DFT code, r²SCAN single point with band energies, 5 runs (45 atoms, 36 k-points): from 22 s (bands at 24 k-points) to 3.8 min (bands at 320 k-points) on 16 vCPUs (AMD EPYC), summing to 8.2 min.", "BoltzTraP2, band interpolation and Boltzmann transport (45 atoms, 14 bands, 152 irreducible k-points): 6 s on 4 vCPUs (AMD EPYC).", "Together these used 2.2 vCPU-hours."]}}